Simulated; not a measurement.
{"material": "amorphous P₀.₆Ta₀.₄O₂.₅ on GaN", "family": "amorphous insulators on GaN and silicon carbide", "design": {"channel": "GaN", "host": "P", "guest": "Ta", "share": 0.4, "nitrogen": 0}, "what": "one periodic stack of amorphous P₀.₆Ta₀.₄O₂.₅ and GaN(0001), with two interfaces", "formula": "Ga120Ta12H18N120O84P18", "method": "Quenched from the melt with the learned potential PET-MAD, and partly relaxed in r²SCAN with the channel's inner planes held. The barriers use this stack's line-up, HSE06 edges for the channel, and dielectric-dependent PBE0 edges for the vibrating glass. The channel is two mirrored halves, whose backs are capped with hydrogen and face each other across a gap.", "check_against_measurements": {"summary": "Barriers for holes were compared with 18 photoemission values from three groups, mostly of simple oxides on GaN. A change of insulator within one group's values was 0.63 eV off, against 1.03 eV for predicting no change, but among the metal oxides alone it was hardly better than predicting no change. Barriers for electrons failed the same check (1.6 eV off, no better than no change), and oxynitrides, the interface's own dipole and the other properties are unchecked.", "properties": {"barrier for holes": {"bar": "missed, with an error in a change of 0.63 eV, where 0.5 was allowed and predicting no change gives 1.03", "least_change_taken_as_resolved": "0.65 eV"}}, "failed": {"barrier for electrons": "an error in a change of 1.63 eV, against a bar of 0.50 and 1.60 for predicting no change"}}, "caveats": ["The hybrid's gaps of these glasses can miss those of real films by about 2 eV either way. Silica's is 9.9 eV against a measured 8.9 (Afanas'ev and Stesmans, 2000), and MgO's barriers on GaN are 2.3 eV for holes and 0.1 for electrons, against a measured 1.2 and 2.8 (Supardan and colleagues, 2019)."], "caution": "Some of these results are doubtful; see the notes after them.", "quench_ps": 13.8, "barriers_ev": {"electrons": 1.778, "holes": 1.73}, "r2scan_gap_at_one_k_point_ev": 1.887, "largest_force_left_ev_angstrom": 0.048, "structure_from_learned_potential": {"lattice_angstrom": [[9.567, 5.524, 0.0], [-9.567, 5.524, 0.0], [0.0, 0.0, 47.706]], "sites_fractional": [["Ga", 0.9974, 0.4978, 0.5863], ["Ga", 0.1661, 0.8364, 0.5855], ["Ga", 0.9993, 0.9972, 0.5887], ["Ga", 0.1694, 0.3305, 0.5875], ["Ga", 0.3219, 0.6685, 0.5931], ["Ga", 0.3404, 0.1681, 0.5892], ["Ga", 0.4989, 0.4978, 0.5851], ["Ga", 0.6651, 0.8238, 0.59], ["Ga", 0.4957, 0.9928, 0.5897], ["Ga", 0.6674, 0.3328, 0.5847], ["Ga", 0.8341, 0.6668, 0.5855], ["Ga", 0.8315, 0.1696, 0.5889], ["N", 0.1614, 0.6646, 0.5743], ["N", 0.3378, 0.0025, 0.5744], ["N", 0.1693, 0.1628, 0.5757], ["N", 0.3318, 0.5038, 0.5757], ["N", 0.4998, 0.8274, 0.577], ["N", 0.5006, 0.3314, 0.5726], ["N", 0.6661, 0.6644, 0.5733], ["N", 0.8298, 0.9987, 0.5768], ["N", 0.6639, 0.1629, 0.5742], ["N", 0.8327, 0.5004, 0.5729], ["N", 0.998, 0.8353, 0.5731], ["N", 0.0026, 0.3309, 0.5746], ["Ga", 0.167, 0.6662, 0.5338], ["Ga", 0.3353, 0.0014, 0.5338], ["Ga", 0.1674, 0.1657, 0.5343], ["Ga", 0.3328, 0.5017, 0.5344], ["Ga", 0.4997, 0.8319, 0.5353], ["Ga", 0.4997, 0.3326, 0.5327], ["Ga", 0.6666, 0.667, 0.5331], ["Ga", 0.8322, 0.9995, 0.5348], ["Ga", 0.666, 0.1652, 0.5337], ["Ga", 0.8335, 0.5004, 0.5327], ["Ga", 1.0, 0.8341, 0.533], ["Ga", 0.0003, 0.3326, 0.5337], ["N", 0.0, 0.5, 0.5203], ["N", 0.1667, 0.8333, 0.5203], ["N", 0.0, 0.0, 0.5203], ["N", 0.1667, 0.3333, 0.5203], ["N", 0.3333, 0.6667, 0.5203], ["N", 0.3333, 0.1667, 0.5203], ["N", 0.5, 0.5, 0.5203], ["N", 0.6667, 0.8333, 0.5203], ["N", 0.5, 0.0, 0.5203], ["N", 0.6667, 0.3333, 0.5203], ["N", 0.8333, 0.6667, 0.5203], ["N", 0.8333, 0.1667, 0.5203], ["Ga", 0.0, 0.5, 0.4792], ["Ga", 0.1667, 0.8333, 0.4792], ["Ga", 0.0, 0.0, 0.4792], ["Ga", 0.1667, 0.3333, 0.4792], ["Ga", 0.3333, 0.6667, 0.4792], ["Ga", 0.3333, 0.1667, 0.4792], ["Ga", 0.5, 0.5, 0.4792], ["Ga", 0.6667, 0.8333, 0.4792], ["Ga", 0.5, 0.0, 0.4792], ["Ga", 0.6667, 0.3333, 0.4792], ["Ga", 0.8333, 0.6667, 0.4792], ["Ga", 0.8333, 0.1667, 0.4792], ["N", 0.1667, 0.6667, 0.4658], ["N", 0.3333, 1.0, 0.4658], ["N", 0.1667, 0.1667, 0.4658], ["N", 0.3333, 0.5, 0.4658], ["N", 0.5, 0.8333, 0.4658], ["N", 0.5, 0.3333, 0.4658], ["N", 0.6667, 0.6667, 0.4658], ["N", 0.8333, 1.0, 0.4658], ["N", 0.6667, 0.1667, 0.4658], ["N", 0.8333, 0.5, 0.4658], ["N", 0.0, 0.8333, 0.4658], ["N", 1.0, 0.3333, 0.4658], ["Ga", 0.1667, 0.6667, 0.4248], ["Ga", 0.3333, 1.0, 0.4248], ["Ga", 0.1667, 0.1667, 0.4248], ["Ga", 0.3333, 0.5, 0.4248], ["Ga", 0.5, 0.8333, 0.4248], ["Ga", 0.5, 0.3333, 0.4248], ["Ga", 0.6667, 0.6667, 0.4248], ["Ga", 0.8333, 1.0, 0.4248], ["Ga", 0.6667, 0.1667, 0.4248], ["Ga", 0.8333, 0.5, 0.4248], ["Ga", 0.0, 0.8333, 0.4248], ["Ga", 1.0, 0.3333, 0.4248], ["N", 0.0, 0.5, 0.4114], ["N", 0.1667, 0.8333, 0.4114], ["N", 0.0, 0.0, 0.4114], ["N", 0.1667, 0.3333, 0.4114], ["N", 0.3333, 0.6667, 0.4114], ["N", 0.3333, 0.1667, 0.4114], ["N", 0.5, 0.5, 0.4114], ["N", 0.6667, 0.8333, 0.4114], ["N", 0.5, 0.0, 0.4114], ["N", 0.6667, 0.3333, 0.4114], ["N", 0.8333, 0.6667, 0.4114], ["N", 0.8333, 0.1667, 0.4114], ["Ga", 0.0, 0.5, 0.3704], ["Ga", 0.1667, 0.8333, 0.3704], ["Ga", 0.0, 0.0, 0.3704], ["Ga", 0.1667, 0.3333, 0.3704], ["Ga", 0.3333, 0.6667, 0.3704], ["Ga", 0.3333, 0.1667, 0.3704], ["Ga", 0.5, 0.5, 0.3704], ["Ga", 0.6667, 0.8333, 0.3704], ["Ga", 0.5, 0.0, 0.3704], ["Ga", 0.6667, 0.3333, 0.3704], ["Ga", 0.8333, 0.6667, 0.3704], ["Ga", 0.8333, 0.1667, 0.3704], ["N", 0.1667, 0.6667, 0.357], ["N", 0.3333, 1.0, 0.357], ["N", 0.1667, 0.1667, 0.357], ["N", 0.3333, 0.5, 0.357], ["N", 0.5, 0.8333, 0.357], ["N", 0.5, 0.3333, 0.357], ["N", 0.6667, 0.6667, 0.357], ["N", 0.8333, 1.0, 0.357], ["N", 0.6667, 0.1667, 0.357], ["N", 0.8333, 0.5, 0.357], ["N", 0.0, 0.8333, 0.357], ["N", 1.0, 0.3333, 0.357], ["H", 0.3333, 1.0, 0.3356], ["H", 0.1667, 0.1667, 0.3356], ["H", 0.3333, 0.5, 0.3356], ["H", 0.5, 0.8333, 0.3356], ["H", 0.6667, 0.6667, 0.3356], ["H", 0.6667, 0.1667, 0.3356], ["H", 0.8333, 0.5, 0.3356], ["H", 0.0, 0.8333, 0.3356], ["H", 1.0, 0.3333, 0.3356], ["Ga", 0.0053, 0.506, 0.0001], ["Ga", 0.1703, 0.8323, 0.999], ["Ga", 0.0039, 0.0013, 0.0014], ["Ga", 0.1702, 0.3347, 0.0059], ["Ga", 0.3358, 0.6695, 0.0015], ["Ga", 0.336, 0.1723, 0.0005], ["Ga", 0.5064, 0.5021, 0.0003], ["Ga", 0.6674, 0.8315, 0.002], ["Ga", 0.5068, 0.0018, 0.9974], ["Ga", 0.6687, 0.3351, 0.0], ["Ga", 0.8399, 0.6755, 0.9965], ["Ga", 0.8363, 0.1657, 0.0005], ["N", 0.1695, 0.6686, 0.015], ["N", 0.338, 0.0027, 0.011], ["N", 0.1689, 0.1691, 0.015], ["N", 0.3377, 0.5019, 0.0134], ["N", 0.5009, 0.8351, 0.014], ["N", 0.5042, 0.3354, 0.0149], ["N", 0.6728, 0.6677, 0.0135], ["N", 0.8366, 0.0002, 0.0144], ["N", 0.6708, 0.1693, 0.013], ["N", 0.8367, 0.5052, 0.0115], ["N", 0.0061, 0.8342, 0.0135], ["N", 0.0024, 0.3359, 0.0128], ["Ga", 0.1669, 0.6674, 0.0549], ["Ga", 0.3342, 0.9998, 0.0532], ["Ga", 0.167, 0.1656, 0.0556], ["Ga", 0.3356, 0.5017, 0.055], ["Ga", 0.5002, 0.8344, 0.0545], ["Ga", 0.5009, 0.3337, 0.0547], ["Ga", 0.6685, 0.6668, 0.0542], ["Ga", 0.8339, 0.9999, 0.0548], ["Ga", 0.6663, 0.1667, 0.0539], ["Ga", 0.8334, 0.5015, 0.0533], ["Ga", 0.0005, 0.8321, 0.054], ["Ga", 0.9989, 0.3338, 0.0548], ["N", 0.0, 0.5, 0.0679], ["N", 0.1667, 0.8333, 0.0679], ["N", 0.0, 0.0, 0.0679], ["N", 0.1667, 0.3333, 0.0679], ["N", 0.3333, 0.6667, 0.0679], ["N", 0.3333, 0.1667, 0.0679], ["N", 0.5, 0.5, 0.0679], ["N", 0.6667, 0.8333, 0.0679], ["N", 0.5, 0.0, 0.0679], ["N", 0.6667, 0.3333, 0.0679], ["N", 0.8333, 0.6667, 0.0679], ["N", 0.8333, 0.1667, 0.0679], ["Ga", 0.0, 0.5, 0.1089], ["Ga", 0.1667, 0.8333, 0.1089], ["Ga", 0.0, 0.0, 0.1089], ["Ga", 0.1667, 0.3333, 0.1089], ["Ga", 0.3333, 0.6667, 0.1089], ["Ga", 0.3333, 0.1667, 0.1089], ["Ga", 0.5, 0.5, 0.1089], ["Ga", 0.6667, 0.8333, 0.1089], ["Ga", 0.5, 0.0, 0.1089], ["Ga", 0.6667, 0.3333, 0.1089], ["Ga", 0.8333, 0.6667, 0.1089], ["Ga", 0.8333, 0.1667, 0.1089], ["N", 0.1667, 0.6667, 0.1223], ["N", 0.3333, 1.0, 0.1223], ["N", 0.1667, 0.1667, 0.1223], ["N", 0.3333, 0.5, 0.1223], ["N", 0.5, 0.8333, 0.1223], ["N", 0.5, 0.3333, 0.1223], ["N", 0.6667, 0.6667, 0.1223], ["N", 0.8333, 1.0, 0.1223], ["N", 0.6667, 0.1667, 0.1223], ["N", 0.8333, 0.5, 0.1223], ["N", 0.0, 0.8333, 0.1223], ["N", 1.0, 0.3333, 0.1223], ["Ga", 0.1667, 0.6667, 0.1633], ["Ga", 0.3333, 1.0, 0.1633], ["Ga", 0.1667, 0.1667, 0.1633], ["Ga", 0.3333, 0.5, 0.1633], ["Ga", 0.5, 0.8333, 0.1633], ["Ga", 0.5, 0.3333, 0.1633], ["Ga", 0.6667, 0.6667, 0.1633], ["Ga", 0.8333, 1.0, 0.1633], ["Ga", 0.6667, 0.1667, 0.1633], ["Ga", 0.8333, 0.5, 0.1633], ["Ga", 0.0, 0.8333, 0.1633], ["Ga", 1.0, 0.3333, 0.1633], ["N", 0.0, 0.5, 0.1767], ["N", 0.1667, 0.8333, 0.1767], ["N", 0.0, 0.0, 0.1767], ["N", 0.1667, 0.3333, 0.1767], ["N", 0.3333, 0.6667, 0.1767], ["N", 0.3333, 0.1667, 0.1767], ["N", 0.5, 0.5, 0.1767], ["N", 0.6667, 0.8333, 0.1767], ["N", 0.5, 0.0, 0.1767], ["N", 0.6667, 0.3333, 0.1767], ["N", 0.8333, 0.6667, 0.1767], ["N", 0.8333, 0.1667, 0.1767], ["Ga", 0.0, 0.5, 0.2178], ["Ga", 0.1667, 0.8333, 0.2178], ["Ga", 0.0, 0.0, 0.2178], ["Ga", 0.1667, 0.3333, 0.2178], ["Ga", 0.3333, 0.6667, 0.2178], ["Ga", 0.3333, 0.1667, 0.2178], ["Ga", 0.5, 0.5, 0.2178], ["Ga", 0.6667, 0.8333, 0.2178], ["Ga", 0.5, 0.0, 0.2178], ["Ga", 0.6667, 0.3333, 0.2178], ["Ga", 0.8333, 0.6667, 0.2178], ["Ga", 0.8333, 0.1667, 0.2178], ["N", 0.1667, 0.6667, 0.2312], ["N", 0.3333, 1.0, 0.2312], ["N", 0.1667, 0.1667, 0.2312], ["N", 0.3333, 0.5, 0.2312], ["N", 0.5, 0.8333, 0.2312], ["N", 0.5, 0.3333, 0.2312], ["N", 0.6667, 0.6667, 0.2312], ["N", 0.8333, 1.0, 0.2312], ["N", 0.6667, 0.1667, 0.2312], ["N", 0.8333, 0.5, 0.2312], ["N", 0.0, 0.8333, 0.2312], ["N", 1.0, 0.3333, 0.2312], ["H", 0.3333, 1.0, 0.2526], ["H", 0.1667, 0.1667, 0.2526], ["H", 0.3333, 0.5, 0.2526], ["H", 0.5, 0.8333, 0.2526], ["H", 0.6667, 0.6667, 0.2526], ["H", 0.6667, 0.1667, 0.2526], ["H", 0.8333, 0.5, 0.2526], ["H", 0.0, 0.8333, 0.2526], ["H", 1.0, 0.3333, 0.2526], ["O", 0.2738, 0.9219, 0.8104], ["Ta", 0.2307, 0.7395, 0.7952], ["P", 0.7428, 0.7105, 0.6439], ["O", 0.0422, 0.0102, 0.9646], ["Ta", 0.5404, 0.3542, 0.6465], ["O", 0.3078, 0.6589, 0.8156], ["O", 0.8731, 0.7282, 0.959], ["O", 0.8363, 0.2235, 0.626], ["O", 0.1768, 0.3573, 0.8676], ["O", 0.8625, 0.7903, 0.8483], ["O", 0.5723, 0.8834, 0.8567], ["O", 0.8765, 0.1008, 0.7587], ["O", 0.6527, 0.0188, 0.9038], ["O", 0.2591, 0.1902, 0.8881], ["O", 0.5574, 0.0412, 0.6269], ["O", 0.4102, 0.5696, 0.7772], ["O", 0.3432, 0.4752, 0.6658], ["O", 0.1048, 0.9817, 0.6702], ["Ta", 0.1813, 0.4799, 0.8974], ["O", 0.3885, 0.1922, 0.8382], ["O", 0.8609, 0.179, 0.8127], ["O", 0.5081, 0.4642, 0.6221], ["O", 0.4551, 0.3467, 0.6833], ["Ta", 0.5034, 0.3444, 0.9438], ["P", 0.0596, 0.2359, 0.6877], ["O", 0.5528, 0.1883, 0.6672], ["O", 0.0658, 0.4285, 0.8169], ["P", 0.567, 0.6689, 0.7838], ["P", 0.9416, 0.74, 0.8682], ["O", 0.1637, 0.9821, 0.9191], ["O", 0.1317, 0.7083, 0.6598], ["P", 0.6869, 0.0055, 0.8737], ["O", 0.3684, 0.8525, 0.7647], ["O", 0.1074, 0.3171, 0.7643], ["O", 0.1805, 0.7945, 0.9605], ["O", 0.6605, 0.834, 0.9641], ["P", 0.4513, 0.8496, 0.6969], ["O", 0.4497, 0.4388, 0.8607], ["Ta", 0.9739, 0.5043, 0.8378], ["O", 0.838, 0.8395, 0.6646], ["P", 0.2931, 0.087, 0.9026], ["O", 0.3246, 0.8046, 0.6196], ["O", 0.093, 0.822, 0.859], ["O", 0.0398, 0.532, 0.962], ["P", 0.2242, 0.8203, 0.6412], ["O", 0.0976, 0.3564, 0.9231], ["Ta", 0.2673, 0.2758, 0.8487], ["O", 0.701, 0.3584, 0.6249], ["Ta", 0.7023, 0.9917, 0.9436], ["O", 0.8447, 0.7004, 0.6235], ["O", 0.7199, 0.15, 0.8592], ["Ta", 0.2168, 0.4669, 0.7911], ["O", 0.7828, 0.3462, 0.8283], ["O", 0.0876, 0.3642, 0.6687], ["O", 0.6459, 0.3336, 0.9615], ["O", 0.8109, 0.9836, 0.869], ["P", 0.3558, 0.3954, 0.6932], ["O", 0.5598, 0.9654, 0.6761], ["O", 0.0503, 0.6588, 0.8137], ["O", 0.2354, 0.5504, 0.6288], ["O", 0.8324, 0.361, 0.6691], ["P", 0.0292, 0.1833, 0.7469], ["O", 0.5788, 0.6718, 0.8173], ["P", 0.1774, 0.6581, 0.9509], ["O", 0.552, 0.0025, 0.9603], ["O", 0.4087, 0.9464, 0.7164], ["O", 0.8759, 0.5853, 0.8603], ["O", 0.1866, 0.6462, 0.9192], ["P", 0.5012, 0.5285, 0.887], ["O", 0.5932, 0.8239, 0.7771], ["O", 0.0937, 0.0997, 0.7409], ["O", 0.264, 0.3524, 0.8132], ["P", 0.4819, 0.9254, 0.7435], ["O", 0.9212, 0.7617, 0.8987], ["O", 0.3433, 0.2277, 0.9645], ["O", 0.5314, 0.8373, 0.7242], ["O", 0.619, 0.0874, 0.8097], ["O", 0.6537, 0.7619, 0.628], ["P", 0.8424, 0.3563, 0.6387], ["O", 0.1635, 0.5884, 0.7698], ["O", 0.1285, 0.0772, 0.8392], ["O", 0.5196, 0.502, 0.9625], ["P", 0.5043, 0.0457, 0.6558], ["O", 0.1555, 0.8831, 0.6221], ["P", 0.983, 0.9756, 0.6575], ["O", 0.5524, 0.4615, 0.9084], ["O", 0.3525, 0.7174, 0.6846], ["O", 0.6204, 0.6718, 0.877], ["O", 0.9614, 0.4834, 0.6239], ["O", 0.9565, 0.0979, 0.6738], ["Ta", 0.25, 0.0058, 0.8423], ["O", 0.3721, 0.4674, 0.7194], ["O", 0.6114, 0.0486, 0.7552], ["O", 0.8394, 0.1438, 0.9624], ["Ta", 0.7002, 0.8028, 0.845], ["O", 0.0588, 0.5079, 0.871], ["O", 0.3429, 0.9561, 0.6589], ["Ta", 0.9649, 0.8838, 0.9351], ["O", 0.7789, 0.925, 0.8127], ["O", 0.3058, 0.6554, 0.9634], ["P", 0.7454, 0.1934, 0.8272], ["O", 0.387, 0.5525, 0.9001], ["O", 0.8421, 0.9422, 0.9248], ["P", 0.2155, 0.4298, 0.6457], ["O", 0.4043, 0.2026, 0.6262], ["O", 0.9751, 0.0111, 0.6269], ["O", 0.4287, 0.1713, 0.919], ["O", 0.2051, 0.2491, 0.6907], ["O", 0.0037, 0.2481, 0.7165], ["O", 0.6669, 0.6407, 0.7697], ["Ta", 0.7304, 0.0171, 0.7863], ["O", 0.671, 0.5807, 0.6616], ["O", 0.1855, 0.3062, 0.627], ["O", 0.3264, 0.0064, 0.8798]]}, "structure_after_r2scan": {"lattice_angstrom": [[9.567, 5.524, 0.0], [-9.567, 5.524, 0.0], [0.0, 0.0, 47.706]], "sites_fractional": [["Ga", 0.9971, 0.4989, 0.5868], ["Ga", 0.164, 0.8346, 0.5861], ["Ga", 0.9982, 0.9982, 0.5885], ["Ga", 0.1673, 0.3303, 0.5878], ["Ga", 0.322, 0.668, 0.5923], ["Ga", 0.3384, 0.1681, 0.589], ["Ga", 0.4971, 0.4975, 0.5855], ["Ga", 0.6644, 0.8236, 0.5902], ["Ga", 0.4978, 0.9946, 0.5891], ["Ga", 0.6659, 0.3338, 0.5844], ["Ga", 0.8331, 0.6656, 0.5855], ["Ga", 0.8305, 0.1718, 0.5893], ["N", 0.1614, 0.665, 0.5743], ["N", 0.336, 0.0009, 0.5749], ["N", 0.168, 0.1632, 0.5755], ["N", 0.3302, 0.5032, 0.5758], ["N", 0.5002, 0.8282, 0.5767], ["N", 0.4991, 0.3316, 0.5727], ["N", 0.6649, 0.664, 0.5734], ["N", 0.8288, 0.0, 0.5772], ["N", 0.6637, 0.1643, 0.5741], ["N", 0.8321, 0.5002, 0.5726], ["N", 0.9974, 0.8354, 0.5735], ["N", 0.0015, 0.3319, 0.5749], ["Ga", 0.1666, 0.6662, 0.5338], ["Ga", 0.3348, 0.0011, 0.534], ["Ga", 0.1672, 0.1659, 0.5342], ["Ga", 0.3325, 0.5014, 0.5344], ["Ga", 0.5, 0.8321, 0.5351], ["Ga", 0.4996, 0.3327, 0.5327], ["Ga", 0.6665, 0.6668, 0.5332], ["Ga", 0.8319, 0.9998, 0.5349], ["Ga", 0.6662, 0.1656, 0.5336], ["Ga", 0.8335, 0.5005, 0.5326], ["Ga", 0.9999, 0.8341, 0.5332], ["Ga", 0.0001, 0.3329, 0.5339], ["N", 0.0, 0.5, 0.5203], ["N", 0.1667, 0.8333, 0.5203], ["N", 0.0, 0.0, 0.5203], ["N", 0.1667, 0.3333, 0.5203], ["N", 0.3333, 0.6667, 0.5203], ["N", 0.3333, 0.1667, 0.5203], ["N", 0.5, 0.5, 0.5203], ["N", 0.6667, 0.8333, 0.5203], ["N", 0.5, 0.0, 0.5203], ["N", 0.6667, 0.3333, 0.5203], ["N", 0.8333, 0.6667, 0.5203], ["N", 0.8333, 0.1667, 0.5203], ["Ga", 0.0, 0.5, 0.4792], ["Ga", 0.1667, 0.8333, 0.4792], ["Ga", 0.0, 0.0, 0.4792], ["Ga", 0.1667, 0.3333, 0.4792], ["Ga", 0.3333, 0.6667, 0.4792], ["Ga", 0.3333, 0.1667, 0.4792], ["Ga", 0.5, 0.5, 0.4792], ["Ga", 0.6667, 0.8333, 0.4792], ["Ga", 0.5, 0.0, 0.4792], ["Ga", 0.6667, 0.3333, 0.4792], ["Ga", 0.8333, 0.6667, 0.4792], ["Ga", 0.8333, 0.1667, 0.4792], ["N", 0.1667, 0.6667, 0.4658], ["N", 0.3333, 1.0, 0.4658], ["N", 0.1667, 0.1667, 0.4658], ["N", 0.3333, 0.5, 0.4658], ["N", 0.5, 0.8333, 0.4658], ["N", 0.5, 0.3333, 0.4658], ["N", 0.6667, 0.6667, 0.4658], ["N", 0.8333, 1.0, 0.4658], ["N", 0.6667, 0.1667, 0.4658], ["N", 0.8333, 0.5, 0.4658], ["N", 0.0, 0.8333, 0.4658], ["N", 1.0, 0.3333, 0.4658], ["Ga", 0.1667, 0.6667, 0.4248], ["Ga", 0.3333, 1.0, 0.4248], ["Ga", 0.1667, 0.1667, 0.4248], ["Ga", 0.3333, 0.5, 0.4248], ["Ga", 0.5, 0.8333, 0.4248], ["Ga", 0.5, 0.3333, 0.4248], ["Ga", 0.6667, 0.6667, 0.4248], ["Ga", 0.8333, 1.0, 0.4248], ["Ga", 0.6667, 0.1667, 0.4248], ["Ga", 0.8333, 0.5, 0.4248], ["Ga", 0.0, 0.8333, 0.4248], ["Ga", 1.0, 0.3333, 0.4248], ["N", 0.0, 0.5, 0.4114], ["N", 0.1667, 0.8333, 0.4114], ["N", 0.0, 0.0, 0.4114], ["N", 0.1667, 0.3333, 0.4114], ["N", 0.3333, 0.6667, 0.4114], ["N", 0.3333, 0.1667, 0.4114], ["N", 0.5, 0.5, 0.4114], ["N", 0.6667, 0.8333, 0.4114], ["N", 0.5, 0.0, 0.4114], ["N", 0.6667, 0.3333, 0.4114], ["N", 0.8333, 0.6667, 0.4114], ["N", 0.8333, 0.1667, 0.4114], ["Ga", 0.0, 0.5, 0.3704], ["Ga", 0.1667, 0.8333, 0.3704], ["Ga", 0.0, 0.0, 0.3704], ["Ga", 0.1667, 0.3333, 0.3704], ["Ga", 0.3333, 0.6667, 0.3704], ["Ga", 0.3333, 0.1667, 0.3704], ["Ga", 0.5, 0.5, 0.3704], ["Ga", 0.6667, 0.8333, 0.3704], ["Ga", 0.5, 0.0, 0.3704], ["Ga", 0.6667, 0.3333, 0.3704], ["Ga", 0.8333, 0.6667, 0.3704], ["Ga", 0.8333, 0.1667, 0.3704], ["N", 0.1667, 0.6667, 0.357], ["N", 0.3333, 1.0, 0.357], ["N", 0.1667, 0.1667, 0.357], ["N", 0.3333, 0.5, 0.357], ["N", 0.5, 0.8333, 0.357], ["N", 0.5, 0.3333, 0.357], ["N", 0.6667, 0.6667, 0.357], ["N", 0.8333, 1.0, 0.357], ["N", 0.6667, 0.1667, 0.357], ["N", 0.8333, 0.5, 0.357], ["N", 0.0, 0.8333, 0.357], ["N", 1.0, 0.3333, 0.357], ["H", 0.3333, 1.0, 0.3356], ["H", 0.1667, 0.1667, 0.3356], ["H", 0.3333, 0.5, 0.3356], ["H", 0.5, 0.8333, 0.3356], ["H", 0.6667, 0.6667, 0.3356], ["H", 0.6667, 0.1667, 0.3356], ["H", 0.8333, 0.5, 0.3356], ["H", 0.0, 0.8333, 0.3356], ["H", 1.0, 0.3333, 0.3356], ["Ga", 0.0032, 0.5048, 0.0003], ["Ga", 0.169, 0.8314, 0.9991], ["Ga", 0.0021, 0.0006, 0.0011], ["Ga", 0.1689, 0.334, 0.0058], ["Ga", 0.334, 0.6689, 0.0013], ["Ga", 0.3344, 0.1711, 0.0008], ["Ga", 0.5043, 0.5012, 0.0], ["Ga", 0.6655, 0.8315, 0.0018], ["Ga", 0.5047, 0.0012, 0.998], ["Ga", 0.666, 0.3341, 0.9993], ["Ga", 0.8384, 0.6754, 0.9966], ["Ga", 0.8339, 0.1646, 0.0007], ["N", 0.1679, 0.6678, 0.0151], ["N", 0.336, 0.0016, 0.0114], ["N", 0.1672, 0.168, 0.0149], ["N", 0.3363, 0.5017, 0.0134], ["N", 0.4989, 0.8341, 0.0142], ["N", 0.5027, 0.335, 0.0147], ["N", 0.6709, 0.6671, 0.0132], ["N", 0.835, 0.9993, 0.0144], ["N", 0.6692, 0.1696, 0.0131], ["N", 0.8344, 0.5042, 0.0113], ["N", 0.0051, 0.8339, 0.0133], ["N", 0.0008, 0.3349, 0.0129], ["Ga", 0.1668, 0.6674, 0.0549], ["Ga", 0.3339, 0.9996, 0.0534], ["Ga", 0.1667, 0.1655, 0.0555], ["Ga", 0.3355, 0.5017, 0.0549], ["Ga", 0.4999, 0.8342, 0.0545], ["Ga", 0.5008, 0.3337, 0.0546], ["Ga", 0.6682, 0.6667, 0.054], ["Ga", 0.8336, 0.9997, 0.0547], ["Ga", 0.6661, 0.167, 0.0539], ["Ga", 0.8327, 0.5012, 0.0532], ["Ga", 0.0004, 0.8322, 0.0539], ["Ga", 0.9987, 0.3336, 0.0548], ["N", 0.0, 0.5, 0.0679], ["N", 0.1667, 0.8333, 0.0679], ["N", 0.0, 0.0, 0.0679], ["N", 0.1667, 0.3333, 0.0679], ["N", 0.3333, 0.6667, 0.0679], ["N", 0.3333, 0.1667, 0.0679], ["N", 0.5, 0.5, 0.0679], ["N", 0.6667, 0.8333, 0.0679], ["N", 0.5, 0.0, 0.0679], ["N", 0.6667, 0.3333, 0.0679], ["N", 0.8333, 0.6667, 0.0679], ["N", 0.8333, 0.1667, 0.0679], ["Ga", 0.0, 0.5, 0.1089], ["Ga", 0.1667, 0.8333, 0.1089], ["Ga", 0.0, 0.0, 0.1089], ["Ga", 0.1667, 0.3333, 0.1089], ["Ga", 0.3333, 0.6667, 0.1089], ["Ga", 0.3333, 0.1667, 0.1089], ["Ga", 0.5, 0.5, 0.1089], ["Ga", 0.6667, 0.8333, 0.1089], ["Ga", 0.5, 0.0, 0.1089], ["Ga", 0.6667, 0.3333, 0.1089], ["Ga", 0.8333, 0.6667, 0.1089], ["Ga", 0.8333, 0.1667, 0.1089], ["N", 0.1667, 0.6667, 0.1223], ["N", 0.3333, 1.0, 0.1223], ["N", 0.1667, 0.1667, 0.1223], ["N", 0.3333, 0.5, 0.1223], ["N", 0.5, 0.8333, 0.1223], ["N", 0.5, 0.3333, 0.1223], ["N", 0.6667, 0.6667, 0.1223], ["N", 0.8333, 1.0, 0.1223], ["N", 0.6667, 0.1667, 0.1223], ["N", 0.8333, 0.5, 0.1223], ["N", 0.0, 0.8333, 0.1223], ["N", 1.0, 0.3333, 0.1223], ["Ga", 0.1667, 0.6667, 0.1633], ["Ga", 0.3333, 1.0, 0.1633], ["Ga", 0.1667, 0.1667, 0.1633], ["Ga", 0.3333, 0.5, 0.1633], ["Ga", 0.5, 0.8333, 0.1633], ["Ga", 0.5, 0.3333, 0.1633], ["Ga", 0.6667, 0.6667, 0.1633], ["Ga", 0.8333, 1.0, 0.1633], ["Ga", 0.6667, 0.1667, 0.1633], ["Ga", 0.8333, 0.5, 0.1633], ["Ga", 0.0, 0.8333, 0.1633], ["Ga", 1.0, 0.3333, 0.1633], ["N", 0.0, 0.5, 0.1767], ["N", 0.1667, 0.8333, 0.1767], ["N", 0.0, 0.0, 0.1767], ["N", 0.1667, 0.3333, 0.1767], ["N", 0.3333, 0.6667, 0.1767], ["N", 0.3333, 0.1667, 0.1767], ["N", 0.5, 0.5, 0.1767], ["N", 0.6667, 0.8333, 0.1767], ["N", 0.5, 0.0, 0.1767], ["N", 0.6667, 0.3333, 0.1767], ["N", 0.8333, 0.6667, 0.1767], ["N", 0.8333, 0.1667, 0.1767], ["Ga", 0.0, 0.5, 0.2178], ["Ga", 0.1667, 0.8333, 0.2178], ["Ga", 0.0, 0.0, 0.2178], ["Ga", 0.1667, 0.3333, 0.2178], ["Ga", 0.3333, 0.6667, 0.2178], ["Ga", 0.3333, 0.1667, 0.2178], ["Ga", 0.5, 0.5, 0.2178], ["Ga", 0.6667, 0.8333, 0.2178], ["Ga", 0.5, 0.0, 0.2178], ["Ga", 0.6667, 0.3333, 0.2178], ["Ga", 0.8333, 0.6667, 0.2178], ["Ga", 0.8333, 0.1667, 0.2178], ["N", 0.1667, 0.6667, 0.2312], ["N", 0.3333, 1.0, 0.2312], ["N", 0.1667, 0.1667, 0.2312], ["N", 0.3333, 0.5, 0.2312], ["N", 0.5, 0.8333, 0.2312], ["N", 0.5, 0.3333, 0.2312], ["N", 0.6667, 0.6667, 0.2312], ["N", 0.8333, 1.0, 0.2312], ["N", 0.6667, 0.1667, 0.2312], ["N", 0.8333, 0.5, 0.2312], ["N", 0.0, 0.8333, 0.2312], ["N", 1.0, 0.3333, 0.2312], ["H", 0.3333, 1.0, 0.2526], ["H", 0.1667, 0.1667, 0.2526], ["H", 0.3333, 0.5, 0.2526], ["H", 0.5, 0.8333, 0.2526], ["H", 0.6667, 0.6667, 0.2526], ["H", 0.6667, 0.1667, 0.2526], ["H", 0.8333, 0.5, 0.2526], ["H", 0.0, 0.8333, 0.2526], ["H", 1.0, 0.3333, 0.2526], ["O", 0.2485, 0.9173, 0.8088], ["Ta", 0.1986, 0.7353, 0.7921], ["P", 0.7375, 0.7018, 0.6439], ["O", 0.0319, 0.009, 0.964], ["Ta", 0.529, 0.3517, 0.6469], ["O", 0.2761, 0.6592, 0.8134], ["O", 0.8655, 0.727, 0.959], ["O", 0.8343, 0.2327, 0.6262], ["O", 0.1505, 0.3504, 0.8659], ["O", 0.8295, 0.7801, 0.8483], ["O", 0.5483, 0.882, 0.8582], ["O", 0.8479, 0.088, 0.759], ["O", 0.6381, 0.0203, 0.9045], ["O", 0.2319, 0.1778, 0.8862], ["O", 0.5562, 0.0426, 0.6265], ["O", 0.3828, 0.5668, 0.7765], ["O", 0.3172, 0.4618, 0.6661], ["O", 0.1035, 0.9766, 0.6708], ["Ta", 0.1532, 0.4738, 0.8954], ["O", 0.3635, 0.1879, 0.8365], ["O", 0.8367, 0.1762, 0.8123], ["O", 0.4924, 0.4601, 0.6226], ["O", 0.4352, 0.3383, 0.683], ["Ta", 0.492, 0.3372, 0.943], ["P", 0.0387, 0.2187, 0.6878], ["O", 0.5453, 0.1879, 0.667], ["O", 0.0393, 0.4253, 0.8153], ["P", 0.5379, 0.6653, 0.7845], ["P", 0.9155, 0.736, 0.8675], ["O", 0.1495, 0.9747, 0.9183], ["O", 0.1438, 0.6993, 0.6632], ["P", 0.6681, 0.0035, 0.8744], ["O", 0.341, 0.8398, 0.7616], ["O", 0.0763, 0.3082, 0.7632], ["O", 0.1749, 0.7922, 0.9606], ["O", 0.6522, 0.833, 0.964], ["P", 0.4615, 0.8537, 0.6956], ["O", 0.4221, 0.4287, 0.8605], ["Ta", 0.9506, 0.505, 0.8362], ["O", 0.8374, 0.8245, 0.6653], ["P", 0.2739, 0.081, 0.9006], ["O", 0.3306, 0.7896, 0.6217], ["O", 0.0653, 0.8199, 0.8574], ["O", 0.036, 0.53, 0.9623], ["P", 0.228, 0.8042, 0.6425], ["O", 0.0476, 0.3469, 0.9189], ["Ta", 0.2402, 0.2703, 0.8463], ["O", 0.6903, 0.358, 0.6245], ["Ta", 0.6941, 0.9913, 0.9437], ["O", 0.835, 0.6846, 0.6237], ["O", 0.7037, 0.1479, 0.8597], ["Ta", 0.1873, 0.4625, 0.7891], ["O", 0.7591, 0.3421, 0.829], ["O", 0.0623, 0.3434, 0.6684], ["O", 0.6362, 0.3289, 0.9608], ["O", 0.7881, 0.9764, 0.8694], ["P", 0.336, 0.386, 0.6934], ["O", 0.5702, 0.9788, 0.6764], ["O", 0.0176, 0.6536, 0.811], ["O", 0.2042, 0.526, 0.6277], ["O", 0.8215, 0.3685, 0.6688], ["P", 0.0002, 0.1704, 0.7471], ["O", 0.5425, 0.6651, 0.818], ["P", 0.1724, 0.6561, 0.9509], ["O", 0.5445, 0.0021, 0.9608], ["O", 0.397, 0.9365, 0.7139], ["O", 0.8525, 0.581, 0.8602], ["O", 0.1788, 0.6441, 0.9192], ["P", 0.4725, 0.5166, 0.887], ["O", 0.5628, 0.8195, 0.7776], ["O", 0.067, 0.0876, 0.7427], ["O", 0.239, 0.3503, 0.8116], ["P", 0.4623, 0.9202, 0.7425], ["O", 0.8996, 0.7585, 0.8982], ["O", 0.336, 0.218, 0.9644], ["O", 0.5323, 0.8451, 0.7246], ["O", 0.5938, 0.0834, 0.811], ["O", 0.6548, 0.7607, 0.6283], ["P", 0.834, 0.3635, 0.6385], ["O", 0.1315, 0.5791, 0.7678], ["O", 0.1033, 0.0737, 0.8368], ["O", 0.5063, 0.4927, 0.9621], ["P", 0.5039, 0.047, 0.6554], ["O", 0.1499, 0.8568, 0.6236], ["P", 0.9795, 0.9631, 0.6577], ["O", 0.5321, 0.4546, 0.9077], ["O", 0.3827, 0.7215, 0.6816], ["O", 0.5865, 0.6636, 0.8773], ["O", 0.9512, 0.4924, 0.6239], ["O", 0.9423, 0.0787, 0.6738], ["Ta", 0.2254, 0.0019, 0.8406], ["O", 0.3556, 0.4597, 0.7194], ["O", 0.5817, 0.0462, 0.7562], ["O", 0.8317, 0.1416, 0.9626], ["Ta", 0.6683, 0.7952, 0.8453], ["O", 0.051, 0.523, 0.8683], ["O", 0.3442, 0.9493, 0.6588], ["Ta", 0.9532, 0.8817, 0.9346], ["O", 0.7464, 0.9192, 0.8134], ["O", 0.3013, 0.6542, 0.9633], ["P", 0.7232, 0.1902, 0.8275], ["O", 0.3548, 0.5308, 0.9012], ["O", 0.8327, 0.9434, 0.9246], ["P", 0.1914, 0.4113, 0.6454], ["O", 0.395, 0.1994, 0.6262], ["O", 0.97, 0.9941, 0.6271], ["O", 0.4099, 0.1679, 0.9169], ["O", 0.1858, 0.2385, 0.6924], ["O", 0.9734, 0.2268, 0.7158], ["O", 0.6419, 0.6396, 0.7715], ["Ta", 0.7011, 0.0119, 0.7865], ["O", 0.6599, 0.5719, 0.6617], ["O", 0.1693, 0.2887, 0.6273], ["O", 0.3059, 0.9997, 0.8778]]}, "definitions": "The barrier for holes is the channel's valence edge less the insulator's, and that for electrons is the insulator's conduction edge less the channel's. By our own rule, the glass's valence edge passes over one filled level for every 20 anions, which in oxides usually puts it 0.2 to 0.7 eV under the highest, and with nitrogen can put it further. Its conduction edge passes over up to as many empty levels that are spread over fewer than ten atoms.", "notes_on_the_results": {"known_limit": "Against 12 measured cases on GaN and SiC, ten of this method's conduction edges were within about 0.8 eV, as often high as low. MgO's was about 3 eV too low, and that of an oxide of Al and Ti 1.5 eV too high. So a change in the barrier for electrons between insulators was no better than predicting none. "}, "run_times": ["r²SCAN and HSE06 on the channel's crystal (4 atoms): 11 s on 16 vCPUs (Intel Xeon).", "melt, quench and vibrations of the glass with PET-MAD, 6 runs (105 atoms): 1,530 to 1,684 s each on 4 vCPUs (AMD EPYC).", "r²SCAN relaxation of the glass in the DFT code, 6 runs (105 atoms): 184 to 747 s each on 16 vCPUs (AMD EPYC).", "levels of the glass in the DFT code, once with HSE06 and twice with dielectric-dependent PBE0, 6 runs (105 atoms): 225 to 333 s each on 16 vCPUs (AMD EPYC).", "melt and quench of the insulator on the channel with PET-MAD, 10 runs (282 atoms): 1,010 to 1,637 s each on 16 vCPUs (AMD EPYC, Intel Xeon).", "r²SCAN relaxation of the stack in the DFT code, 10 runs (372 atoms): 543 to 917 s each on 16 vCPUs (AMD EPYC)."]}